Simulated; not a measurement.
{"molecule": "Mg(tBu)Cl", "what": "The cross section and rate for the ionisation of (tert-butyl)chloromagnesium by electrons, with its polarisability, in the gas", "formula": "C4H9ClMg", "ligands": {"tBu": "tert-butyl"}, "about": "Each species is calculated as one molecule in vacuum, in its lowest form found. Molecules are chosen to fill series, and some have never been made.", "series": ["The ions of M(tBu)Cl, in the gas", "The ions of MgClX, in the gas", "The ions of Mg(tBu)X, in the gas", "The ions of Mg(tBu)₂₋ₙClₙ, in the gas"], "method": {"structure": "The lowest form found of the neutral, a singlet, from starts that the learned potential OrbMol-v2 proposed. It was relaxed in ωB97X-D3(BJ), in PySCF.", "cross_section": "The binary-encounter-Bethe (BEB) model of Kim and Rudd (Phys. Rev. A 50, 3954), a formula with no fitted constant, on the binding and kinetic energies of Hartree–Fock orbitals from PySCF 2.15.1. Those are in def2-TZVP. The level with the largest share (98%) of the orbital that ωB97X-D3(BJ)'s ion lacks is moved to ωB97M-V's vertical ionisation energy, as is any that lies above that, and the others keep Hartree–Fock's energies, which are often too deep. The rates depend strongly on those levels, so they're rougher than the peak. It's the total over all the ions that a collision gives, but leaves out excitation followed by autoionisation. Orbitals of like energies are listed together. Atoms beyond Ne have that basis uncontracted, and SBKJC core potentials, after Huo and Kim (Chem. Phys. Lett. 319, 576). Ionisation from those cores is left out.", "on_G₀W₀'s_levels": "The same sum, on ωB97X-D3(BJ)'s orbitals in that basis, with their binding energies from PySCF's G₀W₀ (density-fitted, by analytic continuation), and with no level moved. Each estimates a band of the photoelectron spectrum, without spin–orbit coupling, though beyond about 20 eV a real band often breaks up into satellites. Levels that DFT puts deeper than 40 eV only keep DFT's energies, and are marked so. A level's make-up is Löwdin's, in the free atoms' orbitals.", "dipole_and_polarisability": "ωB97M-V without its VV10 term, in PySCF, with all electrons in x2c-TZVPPall and diffuse functions. The polarisability is the electronic part alone, from the dipole in small static fields."}, "checks_against_measurements": ["On 13 measured peak cross sections of main-group molecules (etchants, CO2 and halides of Si, Ga, Ge and Sn), BEB on Hartree–Fock's levels is off by a mean of 1.54 Å² (20.6%), and it misses the limits that were set beforehand (20% in values, 50% in their differences, and 85% of those with the right sign). Its mean signed error is -9.8%, and its largest is 3.71 Å². Its differences between related molecules are 38% off, and 10 of the 11 that are clearly not zero have the right sign. On those 13, BEB on G₀W₀'s levels is off by 22.7%, and misses the limits too. On 7 more (alcohols, oxides of nitrogen and C2H2), which are too few to judge, the two are off by 12.5% and 20.6%, or 16.1% and 19.5% with a rough value for SiMe4.", "The rates, and the cross sections away from the peak, aren't checked.", "On 240 measured photoelectron bands up to 20 eV, of 50 small closed-shell molecules with no metal (matched in order), G₀W₀ is off by a mean of 0.24 eV (1.6%) and at most 1.0 eV, which passes the limit of 3% that was set beforehand. On 58 measured first bands of closed shells, many with heavy atoms, G₀W₀ is off by a mean of 0.15 eV (1.3%) and at most 0.5 eV, which passes the limit of 3% that was set beforehand. Radicals' aren't checked.", "On 16 measured polarisabilities (of hydrides, halides, three metallocenes and OsO4), ωB97M-V is off by a mean of 0.31 Å³ (3.6%), which passes the limit of 6% that was set beforehand, as do its trends. It had no case like this one, so this counts as unchecked."], "vertical_ionisation_energy_eV": {"ωB97M-V": 8.45, "PBE0-D3(BJ)": 8.26, "r²SCAN-D4": 8.1, "B2GP-PLYP-D3(BJ)": 8.39, "CCSD(T)": 8.48}, "Hartree–Fock_orbitals_[binding_eV,kinetic_eV,electrons]": [[9.0, 27.4, 2, "moved to the ionisation energy"], [11.8, 21.6, 4], [12.5, 34.2, 4], [13.0, 21.0, 2], [13.9, 28.0, 2], [14.4, 26.6, 4], [16.0, 25.4, 4], [16.6, 22.1, 2], [19.9, 34.4, 2], [25.1, 34.5, 4], [28.1, 14.3, 2], [29.0, 34.0, 2], [305.2, 436.0, 8]], "BEB_cross_section_Å²": {"10 eV": 0.343, "12 eV": 0.811, "15 eV": 2.67, "20 eV": 6.63, "30 eV": 12.0, "50 eV": 16.2, "70 eV": 16.8, "100 eV": 16.1, "200 eV": 12.4, "500 eV": 7.12, "1000 eV": 4.27}, "its_peak": {"eV": 68, "Å²": 16.8}, "BEB_rate_coefficient_for_Maxwellian_electrons_m³_per_s": {"kT = 2 eV": {"value": 5.4e-16, "with_the_methods'_highest_and_lowest_ionisation_energies": [5.3e-16, 6.4e-16]}, "kT = 3 eV": {"value": 3.9e-15, "with_the_methods'_highest_and_lowest_ionisation_energies": [3.9e-15, 4.3e-15]}, "kT = 5 eV": {"value": 2.4e-14, "with_the_methods'_highest_and_lowest_ionisation_energies": [2.4e-14, 2.5e-14]}, "kT = 10 eV": {"value": 1.2e-13, "with_the_methods'_highest_and_lowest_ionisation_energies": [1.2e-13, 1.2e-13]}}, "on_G₀W₀'s_levels": {"G₀W₀_levels_[binding_eV,kinetic_eV,electrons,make-up]": [[8.6, 28.1, 2, "61% C 2p"], [11.3, 21.7, 4, "99% Cl 3p"], [11.7, 34.9, 4, "75% C 2p, 22% H 1s"], [12.4, 20.9, 2, "89% Cl 3p"], [13.2, 28.8, 2, "56% C 2p, 43% H 1s"], [13.6, 27.2, 4, "61% C 2p, 37% H 1s"], [15.0, 26.0, 4, "67% C 2p, 28% H 1s"], [15.5, 22.3, 2, "69% C 2p, 26% H 1s"], [17.8, 35.4, 2, "42% C 2p, 30% C 2s"], [22.2, 35.3, 4, "48% C 2s, 34% H 1s"], [23.8, 14.4, 2, "95% Cl 3s"], [24.9, 34.7, 2, "66% C 2s, 21% H 1s"], [279.3, 435.5, 8, "99% C 1s", "DFT's"]], "BEB_cross_section_Å²": {"10 eV": 0.289, "12 eV": 0.905, "15 eV": 3.22, "20 eV": 7.71, "30 eV": 13.6, "50 eV": 17.9, "70 eV": 18.5, "100 eV": 17.6, "200 eV": 13.5, "500 eV": 7.67, "1000 eV": 4.59}, "its_peak": {"eV": 66, "Å²": 18.5}, "BEB_rate_coefficient_for_Maxwellian_electrons_m³_per_s": {"kT = 2 eV": 5.9e-16, "kT = 3 eV": 4.5e-15, "kT = 5 eV": 2.8e-14, "kT = 10 eV": 1.4e-13}, "agreement": "Its first level, at 8.61 eV, is 2% above ωB97M-V's vertical ionisation energy. Its peak is 10% above that on Hartree–Fock's levels, and its rate at kT = 3 eV is 14% above theirs."}, "in_ωB97M-V": {"dipole_moment_D": 2.17, "mean_polarisability_Å³": 13.9}, "atoms_in_ωB97X-D3(BJ)_Å": "Mg 0.000 0.000 0.000; C -0.512 -2.943 0.202; C -1.279 -1.621 0.357; C -1.837 -1.532 1.787; C -2.451 -1.604 -0.638; H -0.106 -3.078 -0.816; H -1.177 -3.809 0.398; H 0.333 -3.026 0.909; H -2.423 -0.611 1.955; H -2.517 -2.384 1.997; H -1.042 -1.564 2.553; H -2.115 -1.691 -1.686; H -3.058 -0.685 -0.559; H -3.137 -2.456 -0.451; Cl 1.340 1.700 -0.350", "run_times": ["ωB97X-D3(BJ) relaxations of a neutral species, with its vibrations, and its single points in four functionals and with spin–orbit coupling, and its ions at that structure, its Hartree–Fock orbitals and its dipole in small fields, in PySCF (15 atoms): 398 s on 8 vCPUs (AMD EPYC).", "ωB97X-D3(BJ) single points of a neutral and its cation, with the neutral's Hartree–Fock orbitals and G0W0 levels, in PySCF (15 atoms): 84 s on 4 vCPUs (Intel Xeon)."]}